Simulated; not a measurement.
{"formula": "Sc8GeSe4S3", "space_group": "R-3m", "property": "Bader charges", "method": {"name": "r²SCAN, with Bader's analysis of the density", "program": "our DFT code", "known_error": "In our tests on over 100 crystals, our DFT code's and VASP's mean charges of an element differed by 0.01 e in the median, and by about 0.3 e at most, in perchlorates, where our DFT code's match a calculation with all the electrons."}, "notes": ["A Bader charge is not an oxidation state: in a salt it's usually smaller, and in an alloy it also counts how the atoms share the space.", "Our own script averages the atoms' charges, and gives any maximum of the density on a bond between two like atoms of a non-metal or metalloid to those atoms.", "Electrons between the atoms, as in an electride, count as an atom's unless the density has a maximum there."], "structure": {"cell": {"a": 7.573, "c": 18.804}, "sites": [["Sc", "6c", 0, 0, 0.2592], ["Sc", "18h", 0.166, 0.834, 0.5905], ["Ge", "3a", 0, 0, 0], ["Se", "3b", 0, 0, 0.5], ["Se", "9d", 0.5, 0, 0.5], ["S", "9e", 0.5, 0, 0]], "relaxed_in": "r²SCAN", "starting_structure": "a calculated one from the Alexandria database"}, "values": {"mean_charges_e": {"Sc": 1.61, "Ge": -2.0, "Se": -1.46, "S": -1.69}, "mean_basin_volumes_Å3": {"Sc": 11.2, "Ge": 29.0, "Se": 29.1, "S": 25.4}}, "ground_state": {"method": "r²SCAN", "program": "our DFT code", "energy_above_hull_meV_per_atom": 26, "magnetic_order": "none"}, "run_times": {"this_property": ["Our DFT code, r²SCAN single point with Bader charges (16 atoms, 9×9×9 k-mesh): 24 s on 16 vCPUs (AMD EPYC)."]}}